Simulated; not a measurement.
{"formula": "YCrC2", "space_group": "P6_3/mmc", "property": "magnetic ordering temperature, exchange couplings and magnons", "method": {"name": "r²SCAN linear response, with a classical Monte Carlo", "program": "The DFT code and UppASD 6.0.2"}, "notes": ["The spins are turned slightly, with all the electrons free to relax, and the energy is mapped on E = −Σ J e·e over pairs of unit vectors, so a positive J favours parallel spins.", "The model leaves out anisotropy, which can hold a collinear order against a small gain.", "The Curie–Weiss temperature is much rougher than an ordering temperature, and can have the wrong sign where couplings compete.", "A coupling's neighbours are the number of such pairs that an atom of its first site has, on average.", "The remaining notes are on the crystal's structure and ground state.", "r²SCAN puts the magnetic metals Cr, Fe and Co too low in energy beside many of their compounds, so one that has been made can seem unstable, most of all where that element is among its competing phases.", "r²SCAN can give a metal moments that are too large, or that the real one lacks, and can choose the wrong order."], "caution": "Some of these results are doubtful; see the notes after them.", "structure": {"cell": {"a": 3.401, "c": 9.581}, "sites": [["Y", "2a", 0, 0, 0], ["Cr", "2c", "1/3", "2/3", 0.25], ["C", "4f", "1/3", "2/3", 0.6725]], "relaxed_in": "r²SCAN", "starting_structure": "a calculated one from the Open Quantum Materials Database"}, "values": {"neel_temperature_K": null, "mean_field_temperature_K": null, "curie_weiss_temperature_K": -384, "model_keeps_the_order": false, "magnon_bandwidth_meV": null, "mean_spins_with_what_they_induce_μB": {"Cr": 1.53}, "chief_couplings": [{"pair": "Cr–Cr", "distance_Å": 3.4, "neighbours": 4, "spins": "opposed", "J_meV": -10.8}, {"pair": "Cr–Cr", "distance_Å": 3.4, "neighbours": 2, "spins": "parallel", "J_meV": -3.0}, {"pair": "Cr–Cr", "distance_Å": 5.18, "neighbours": 2, "spins": "parallel", "J_meV": -14.4}, {"pair": "Cr–Cr", "distance_Å": 5.18, "neighbours": 4, "spins": "opposed", "J_meV": -10.7}, {"pair": "Cr–Cr", "distance_Å": 5.89, "neighbours": 4, "spins": "opposed", "J_meV": -5.6}, {"pair": "Cr–Cr", "distance_Å": 5.89, "neighbours": 2, "spins": "parallel", "J_meV": -0.6}, {"pair": "Cr–Cr", "distance_Å": 6.19, "neighbours": 4, "spins": "parallel", "J_meV": 3.9}, {"pair": "Cr–Cr", "distance_Å": 6.19, "neighbours": 2, "spins": "parallel", "J_meV": 1.8}, {"pair": "Cr–Cr", "distance_Å": 6.8, "neighbours": 2, "spins": "parallel", "J_meV": -3.6}, {"pair": "Cr–Cr", "distance_Å": 6.8, "neighbours": 4, "spins": "parallel", "J_meV": 0.4}, {"pair": "Cr–Cr", "distance_Å": 7.07, "neighbours": 4, "spins": "parallel", "J_meV": 1.6}, {"pair": "Cr–Cr", "distance_Å": 7.07, "neighbours": 8, "spins": "opposed", "J_meV": 1.1}, {"pair": "Cr–Cr", "distance_Å": 9.0, "neighbours": 4, "spins": "parallel", "J_meV": 2.0}, {"pair": "Cr–Cr", "distance_Å": 9.0, "neighbours": 4, "spins": "opposed", "J_meV": -1.5}, {"pair": "Cr–Cr", "distance_Å": 9.0, "neighbours": 4, "spins": "opposed", "J_meV": 0.3}]}, "ground_state": {"method": "r²SCAN", "program": "dft", "energy_above_hull_meV_per_atom": 46, "magnetic_order": "antiferromagnetic"}, "notes_on_the_results": {"notes": ["In this calculation it is a metal.", "All of one atom's couplings add up to: Cr +90.4 meV. In such a sum each counts as positive where it favours this order. The model fades them out between 12 and 24 Å, and each sum is of the faded ones, though the chief couplings are given whole. Pairs that the crystal's symmetry relates have different couplings in this order, which no Heisenberg model on a rigid lattice would give. One cause may be that the order strains the cell, so that the pairs' lengths differ from those listed by up to 0.03 Å. The couplings are therefore averaged for all but the magnons, and then add up to: Cr +49.3 meV. In the model, parallel spins lie 74 meV per spin above this order, with the structure held.", "Cooled in UppASD, the model ends in a spiral or canted state, 9.2 meV per spin below this order. That gain is 27.1% of the cooled state's energy. In that state the Cr–Cr pairs at 3.40 Å that are opposed in this order have a mean cosine of −0.38, and the Cr–Cr pairs at 5.18 Å that are parallel in this order have a mean cosine of 0.00.", "In a classical Monte Carlo (UppASD) the cooled state orders at 150 K, against 259 K in mean field. Since that state isn't the collinear order that was calculated, neither of its temperatures is given as a value. Couplings from small turns may not hold so far from the calculated order, so they suggest only that turning some spins would lower it.", "The response is on a k-mesh of 576 points, with a smearing of 0.1 eV.", "A metal's distant couplings converge slowly. In our test on 142 metals of up to 16 atoms, by the force theorem, a k-mesh 1.5 times as fine, with the couplings faded out by 36 Å, changed the mean-field temperature by a median 1%. It changed those stiffnesses and magnon speeds that we would give as values by a median 3%, and one in ten by over 14%, and it reversed the order's stability against small turns in 9 of the metals.", "The remaining notes are on the crystal's structure and ground state.", "In its magnetic order, a distortion shifts atoms by up to 0.02 Å, which is averaged out in the structure that is given."]}, "run_times": {"this_property": ["r²SCAN single point (16 atoms, 72 k-points, spin-polarised, light settings): 11 s on 4 vCPUs (AMD EPYC).", "r²SCAN single point with exchange couplings (16 atoms, 576 k-points, spin-polarised): 8.8 min on 16 vCPUs (Intel Xeon).", "UppASD, classical Heisenberg Monte Carlo temperature scan with the model's ground state and spin waves (4 spins and 2,372 couplings per cell, supercells of some thousands of spins): 4.1 min on 4 vCPUs (AMD EPYC).", "Together these used 2.6 vCPU-hours."]}}